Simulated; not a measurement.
{"formula": "CuGaS2", "space_group": "I-42d", "property": "point defect", "of": {"defect": "S vacancy"}, "method": {"name": "DD-RSH-CAM supercell at one k-point, with the atoms held where r²SCAN left them after a search in PBEsol, and corrected for its size", "program": "VASP 6.6.1, with our DFT code for the band gap and the permittivities, and pydefect 0.10.1 for the correction", "known_error": "Seven anion vacancies' levels were 0.2 eV from measured ones on average."}, "notes": ["Charges from +2 to −2 were calculated, in a supercell of 48 atoms whose images lie 9.9 Å apart. There, at one mean-value k-point, away from Γ, VASP relaxed twelve defect structures with PBEsol, and then, with r²SCAN, the best at each charge that the defect held. A relaxation stops, often at its first step in the second functional, once it is predicted to gain under 4 meV more in the first or 8 meV in the second, and that gain is counted. One that runs out of steps may have up to 50 meV left. The size correction (after Kumagai and Oba) uses a static permittivity of 9.5 to 10.2 by axis.", "The remaining notes are on the crystal's structure and ground state.", "r²SCAN puts Cu's and Ag's filled d levels too high, so such a compound's gap is typically 0.6 to 1.1 eV too narrow, and can close."], "caution": "Some of these results are doubtful; see the notes after them.", "structure": {"cell": {"a": 5.319, "c": 10.511}, "sites": [["Cu", "4a", 0, 0, 0], ["Ga", "4b", 0, 0, 0.5], ["S", "8d", 0.25, 0.25, 0.125]], "relaxed_in": "r²SCAN", "starting_structure": "a measured one from the Crystallography Open Database"}, "values": {"host_band_gap_eV": 2.76, "stable_charges": [0, -1, -2], "transition_levels": [{"charges": "0/-1", "above_valence_band_eV": 2.19, "below_conduction_band_eV": 0.58}, {"charges": "-1/-2", "above_valence_band_eV": 2.4, "below_conduction_band_eV": 0.36}]}, "ground_state": {"method": "r²SCAN", "program": "our DFT code", "energy_above_hull_meV_per_atom": 0, "magnetic_order": "none"}, "notes_on_the_results": {"notes": ["VASP then ran DD-RSH-CAM on three of the defect's structures and on the perfect cell, with the atoms held. Those are the states that were stable in r²SCAN or might become so, and the hybrid hasn't tested any other charge. The valence-band top is the perfect cell's highest level, moved by r²SCAN's step from its k-point to the true top, and the gap of 2.8 eV is DD-RSH-CAM's by our DFT code. DD-RSH-CAM's share of exact exchange falls from 100% at short range to 14% at long range, which is the inverse of the crystal's electronic permittivity, and is half way between at 0.4 Å. In our tests DD-RSH-CAM gives Cu₂O its measured gap, but makes those of CuCl, CuBr and CuI 0.5 to 0.8 eV too wide.", "As the Fermi level rises through the gap, the defect's charge goes from 0 to −1, then −2. (0/−1) lies 2.19 eV above the valence-band top and 0.58 eV below the conduction-band bottom. (−1/−2) lies 2.40 eV above the valence-band top and 0.36 eV below the conduction-band bottom. No positive state was found to be stable in the gap.", "Counting from the valence-band top, the study from r²SCAN's energies, in HSE06's gap of 2.1 eV, has (0/−1) at 1.68 eV; (−1/−2) at 1.94 eV. That puts (0/−1) 0.47 eV and (−1/−2) 0.21 eV below HSE06's conduction-band bottom.", "At a charge of 0, its 2 nearest Cu (at first 2.29 Å away) move about 0.5 Å outwards, and its 2 nearest Ga (at first 2.29 Å away) move about 0.4 Å inwards. At a charge of −1, with one unpaired electron and 51% of the atoms' spin on two Ga and one Cu, its 2 nearest Cu (at first 2.29 Å away) move about 0.75 Å inwards, and its 2 nearest Ga (at first 2.29 Å away) move about 0.4 Å inwards. At a charge of −2, its 2 nearest Cu (at first 2.29 Å away) move by 0.6 to 0.9 Å inwards, and its 2 nearest Ga (at first 2.29 Å away) move about 0.4 Å inwards.", "The charge −1 is stable by only 0.10 eV, which is within this method's error, so it may not be stable at all."]}, "run_times": {"this_property": ["Our DFT code, r²SCAN DFPT permittivity and Born charges with their ground state (8 atoms, 147 k-points, 147-point k-mesh for the density and further k-points of its own for the field's response): 19 s on 16 vCPUs (AMD EPYC).", "Our DFT code, RPA@r²SCAN dielectric matrix at one q-point with its ground state (8 atoms, 4 k-points, 1,334 empty bands, 150 eV screening cutoff): 16 s on 16 vCPUs (AMD EPYC).", "Our DFT code, DD-RSH-CAM single point (8 atoms, 5×5×5 k-mesh): 39 s on 16 vCPUs (AMD EPYC).", "Our DFT code, r²SCAN single point (8 atoms, 75 k-points): 6 s on 4 vCPUs (AMD EPYC).", "Our DFT code, HSE06 single point (8 atoms, 5×5×5 k-mesh): 29 s on 16 vCPUs (AMD EPYC).", "Our DFT code, r²SCAN single point with band energies (8 atoms, 147 k-points, bands at 4 k-points): 5 s on 4 vCPUs (AMD EPYC).", "Our DFT code, r²SCAN DFPT Γ-point phonons, permittivity and Born charges with their ground state (8 atoms, 147 k-points, 147-point k-mesh for the density and further k-points of its own for the field's response): 31 s on 16 vCPUs (AMD EPYC).", "pydefect, finite-size charge corrections, 13 runs: 2 s each on 4 vCPUs (AMD EPYC), summing to 26 s.", "Its runs, timed or not, include those on the perfect crystal, and the semilocal search for the defect's structures."]}}